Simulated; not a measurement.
{"formula": "NiIn", "space_group": "P6/mmm", "property": "Bader charges", "method": {"name": "r²SCAN, with Bader's analysis of the density", "program": "our DFT code", "known_error": "In our tests on over 100 crystals, our DFT code's and VASP's mean charges of an element differed by 0.01 e in the median, and by about 0.3 e at most, in perchlorates, where our DFT code's match a calculation with all the electrons."}, "notes": ["Sites are numbered by element in the order of the structure's list, and are given only where an element's atoms differ by 0.05 e or more.", "A Bader charge is not an oxidation state: in a salt it's usually smaller, and in an alloy it also counts how the atoms share the space.", "Our own script averages the atoms' charges, and gives any maximum of the density on a bond between two like atoms of a non-metal or metalloid to those atoms.", "Electrons between the atoms, as in an electride, count as an atom's unless the density has a maximum there."], "caution": "The crystal's structure or ground state is in some doubt; see the notes after the results.", "structure": {"cell": {"a": 5.222, "c": 4.323}, "sites": [["Ni", "3f", 0.5, 0, 0], ["In", "1a", 0, 0, 0], ["In", "2d", "1/3", "2/3", 0.5]], "relaxed_in": "r²SCAN", "starting_structure": "a calculated one from the Materials Project"}, "values": {"mean_charges_e": {"Ni": -0.37, "In": 0.37}, "charges_of_unlike_sites_e": {"In1": 0.46, "In2": 0.33}, "mean_basin_volumes_Å3": {"Ni": 13.8, "In": 20.2}}, "ground_state": {"method": "r²SCAN", "program": "our DFT code", "energy_above_hull_meV_per_atom": 0, "magnetic_order": "none"}, "notes_on_the_results": {"notes": ["The remaining notes are on the crystal's structure and ground state.", "Learned potentials relaxed some other structures of this formula and put them higher, and DFT didn't calculate them, so one may still be lower."]}, "run_times": {"this_property": ["Our DFT code, r²SCAN single point with Bader charges (6 atoms, 1,200 k-points): 30 s on 4 vCPUs (Intel Xeon)."]}}